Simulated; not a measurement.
{"series": "Core levels after adsorption of the compounds MCl3 on bare W(110)", "what_changes": "the central atom M", "about": "These values are gathered from the members' own records, and the series may have further members that aren't given here. A pair of members is compared in the methods that have both. The methods disagree on it if two put it in opposite orders, each by more than any stated margin, and it's otherwise too close to tell if one is within that margin. Signs are counted likewise. A percentage is null where the mean size is within the margin. Agreement between methods doesn't show that they're right.", "quantities": [{"quantity": "shift of the named atom's line from the free molecule's, in eV", "methods_and_checks": ["Plane-wave PAW DFT in VASP 6.6.1, as the difference of total energies with and without a core hole, corrected on a surface for the hole's periodic images. Each functional takes the same structure, which r²SCAN+rVV10 in our DFT code relaxed, mostly from a learned potential's proposal. Each element's binding energies are tied to one measured line, so the functionals' agreement on their size shows little, and it's their changes between members that test them. The runs have a frozen core, and on our test molecules r²SCAN's 2p shifts of Al, Si, P and S were on average 6 to 7% larger than all-electron PySCF's, by up to 0.6 eV, and some metals' were off by as large a share or more. A small shift whose initial- and final-state parts nearly cancel can be off by a larger one. A member with unlike atoms of an element gives the sort that its note names. Unless the quantity names an element, that atom can be of another element from one member to the next, as the one that binds comes first. Outside metals each face has its own zero, its vacuum level, so a change of binding energy between faces includes that of their potentials, and spectra wouldn't show it as it stands. Members can differ in their site and coverage, and their own records have the known errors."], "members": [{"member": "BCl3", "note": "1s of B in BCl3, bonded to 3 Cl, and to 3 W of the surface; counted from free BCl3's B bonded to 3 Cl; its sort is unchecked against measurements", "r²SCAN": -3.28, "RPBE": -3.25, "PBEsol": -3.06}, {"member": "AlCl3", "note": "2p3/2 of Al in AlCl3, bonded to 3 Cl, and to 3 W of the surface; counted from free AlCl3's Al bonded to 3 Cl; its sort is unchecked against measurements", "r²SCAN": -3.9, "RPBE": -3.94, "PBEsol": -3.79}], "agreement": {"margin": 0.1, "all methods": {"on_each_member's_sign": {"agree": 2, "disagree": 0}, "on_each_pair's_order": {"agree": 1, "disagree": 0}}, "RPBE against r²SCAN": {"on_each_member's_sign": {"agree": 2, "disagree": 0}, "on_each_pair's_order": {"agree": 1, "disagree": 0}, "mean_difference": -0.005, "mean_absolute_difference_as_percent_of_the_mean_size": 1.0, "mean_absolute_difference_in_changes_between_members_as_percent_of_their_mean_size": 11.3}, "PBEsol against r²SCAN": {"on_each_member's_sign": {"agree": 2, "disagree": 0}, "on_each_pair's_order": {"agree": 1, "disagree": 0}, "mean_difference": 0.165, "mean_absolute_difference_as_percent_of_the_mean_size": 4.6, "mean_absolute_difference_in_changes_between_members_as_percent_of_their_mean_size": 17.7}}}, {"quantity": "Cl 2p3/2 binding energy from the Fermi level, in eV", "methods_and_checks": ["Plane-wave PAW DFT in VASP 6.6.1, as the difference of total energies with and without a core hole, corrected on a surface for the hole's periodic images. Each functional takes the same structure, which r²SCAN+rVV10 in our DFT code relaxed, mostly from a learned potential's proposal. Each element's binding energies are tied to one measured line, so the functionals' agreement on their size shows little, and it's their changes between members that test them. The runs have a frozen core, and on our test molecules r²SCAN's 2p shifts of Al, Si, P and S were on average 6 to 7% larger than all-electron PySCF's, by up to 0.6 eV, and some metals' were off by as large a share or more. A small shift whose initial- and final-state parts nearly cancel can be off by a larger one. A member with unlike atoms of an element gives the sort that its note names. Unless the quantity names an element, that atom can be of another element from one member to the next, as the one that binds comes first. Outside metals each face has its own zero, its vacuum level, so a change of binding energy between faces includes that of their potentials, and spectra wouldn't show it as it stands. Members can differ in their site and coverage, and their own records have the known errors."], "members": [{"member": "BCl3", "note": "2p3/2 of Cl in BCl3, bonded to B, and to W of the surface; its sort is unchecked against measurements", "r²SCAN": 199.7, "RPBE": 199.73, "PBEsol": 199.74}, {"member": "AlCl3", "note": "2p3/2 of Cl in AlCl3, bonded to Al, and to W of the surface; its sort is unchecked against measurements", "r²SCAN": 198.98, "RPBE": 199.01, "PBEsol": 199.03}], "agreement": {"margin": 0.1, "all methods": {"on_each_member's_sign": {"agree": 2, "disagree": 0}, "on_each_pair's_order": {"agree": 1, "disagree": 0}}, "RPBE against r²SCAN": {"on_each_member's_sign": {"agree": 2, "disagree": 0}, "on_each_pair's_order": {"agree": 1, "disagree": 0}, "mean_difference": 0.03, "mean_absolute_difference_as_percent_of_the_mean_size": 0.0, "mean_absolute_difference_in_changes_between_members_as_percent_of_their_mean_size": 0.0}, "PBEsol against r²SCAN": {"on_each_member's_sign": {"agree": 2, "disagree": 0}, "on_each_pair's_order": {"agree": 1, "disagree": 0}, "mean_difference": 0.045, "mean_absolute_difference_as_percent_of_the_mean_size": 0.0, "mean_absolute_difference_in_changes_between_members_as_percent_of_their_mean_size": 1.4}}}, {"quantity": "shift from the substrate's own line, of a surface atom that the species has changed, in eV", "methods_and_checks": ["Plane-wave PAW DFT in VASP 6.6.1, as the difference of total energies with and without a core hole, corrected on a surface for the hole's periodic images. Each functional takes the same structure, which r²SCAN+rVV10 in our DFT code relaxed, mostly from a learned potential's proposal. Each element's binding energies are tied to one measured line, so the functionals' agreement on their size shows little, and it's their changes between members that test them. The runs have a frozen core, and on our test molecules r²SCAN's 2p shifts of Al, Si, P and S were on average 6 to 7% larger than all-electron PySCF's, by up to 0.6 eV, and some metals' were off by as large a share or more. A small shift whose initial- and final-state parts nearly cancel can be off by a larger one. A member with unlike atoms of an element gives the sort that its note names. Unless the quantity names an element, that atom can be of another element from one member to the next, as the one that binds comes first. Outside metals each face has its own zero, its vacuum level, so a change of binding energy between faces includes that of their potentials, and spectra wouldn't show it as it stands. Members can differ in their site and coverage, and their own records have the known errors."], "members": [{"member": "BCl3", "note": "4f7/2 of surface W bonded to 10 W, and to Cl and B of the species; its sort is unchecked against measurements", "r²SCAN": -0.02, "RPBE": -0.02, "PBEsol": -0.01}, {"member": "AlCl3", "note": "4f7/2 of surface W bonded to 10 W, and to Cl and Al of the species; its sort is unchecked against measurements", "r²SCAN": -0.06, "RPBE": -0.05, "PBEsol": -0.04}], "agreement": {"margin": 0.1, "all methods": {"on_each_member's_sign": {"agree": 0, "disagree": 0, "too_close_to_tell": 2}, "on_each_pair's_order": {"agree": 0, "disagree": 0, "too_close_to_tell": 1}}, "RPBE against r²SCAN": {"on_each_member's_sign": {"agree": 0, "disagree": 0, "too_close_to_tell": 2}, "on_each_pair's_order": {"agree": 0, "disagree": 0, "too_close_to_tell": 1}, "mean_difference": 0.005, "mean_absolute_difference_as_percent_of_the_mean_size": null, "mean_absolute_difference_in_changes_between_members_as_percent_of_their_mean_size": null}, "PBEsol against r²SCAN": {"on_each_member's_sign": {"agree": 0, "disagree": 0, "too_close_to_tell": 2}, "on_each_pair's_order": {"agree": 0, "disagree": 0, "too_close_to_tell": 1}, "mean_difference": 0.015, "mean_absolute_difference_as_percent_of_the_mean_size": null, "mean_absolute_difference_in_changes_between_members_as_percent_of_their_mean_size": null}}}]}